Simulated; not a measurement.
{"step": "Ir(CH2CHCH2)(CO)* → Ir(CO)* + CH2CHCH2*", "face": "IrAl(110)", "about": "Part of a network of reactions for the thermal atomic layer deposition of IrAl on itself. The slab was cut from the crystal at rev-vdW-DF2's lattice (a = 3.006 Å), and is 6.5 Å thick, with its lowest 50% of atoms held and Al and Ir outermost. In rev-vdW-DF2 it had the lowest surface energy, by only 1 to 3%, of 8 endings of 5 low-index faces that aren't polar, each in its smallest cell, at chemical potentials midway between those of the film's equilibria with its two neighbouring solids. In rev-vdW-DF2's tests of this slab with Cl, CO and an adatom, a finer k-mesh than the energies' moved an energy of adsorption by up to 0.04 eV (2.2%), a wider cell (where the site was the same) by 0.02 eV (1.0%), and more held layers by 0.08 eV (4.1%), where the percentages are of those energies' mean size.", "method": "Plane-wave PAW DFT in our DFT code. rev-vdW-DF2 made the structures and vibrations, from starts that learned potentials proposed, and r²SCAN+rVV10, optB88-vdW and RPBE are single points on those structures. optB88-vdW is close kin to rev-vdW-DF2, so their agreement shows little, and RPBE has no dispersion, so it binds large fragments too weakly. A star marks what is adsorbed. Each fragment is alone in its cell on a clean face, where a film that grows is crowded and rough. Energies are electronic, with no zero-point energy unless they say so. The slab is Al32Ir32, with its lowest 32 atoms held, in a cell of 1.02 nm² by 25 Å, with a dipole correction. Its k-mesh is 2×2 shifted for structures and 3×3 for energies, which are extrapolated from a Gaussian smearing of 0.2 eV. Each energy had a search for lower electronic states. rev-vdW-DF2's also tested for a magnet, and the other methods have spin only where it found one. Wavenumbers are with the slab held still, so by the reduced mass the stretch of a bond to one of its atoms is too low, by up to about half where that atom is much the lighter. Reactants and products are each at their lowest found, and apart, from runs that aren't among those timed here. Atoms count as bonded within 1.22 times the sum of their covalent radii plus 0.1 Å, and hollows of different stacking aren't told apart.", "search": "The learned potential PET-MAD began 96 scans, and refined the lowest, which it also tried at 72 other places. Another learned potential climbed from 32 copies of the lowest tops. DFT tried 4 of the lowest paths, and a lower one may exist. Moves between sites and conformers are taken to be faster than the step. One calculator jumped between all these structures, which is the likely cause of any warning on its trajectory's energy. This is a second and harder search, whose top is given in place of the first one's.", "known_errors": ["Against 15 barriers of small molecules on Ru, Rh, Ir and NiAl, derived from measurements (three are those of functionals that match molecular beams, one of them RPBE), the mean absolute error was 0.41 eV (46% of the mean size) in rev-vdW-DF2, 0.50 (55%) in r²SCAN+rVV10, 0.35 (39%) in optB88-vdW and 0.16 (18%) in RPBE. On average rev-vdW-DF2 put the 7 from the gas 0.56 eV (77%) too low, the 5 splittings on the surface 0.29 eV (31%) too low and the 3 recombinations 0.28 eV (22%) too high. In rev-vdW-DF2, 29 differences between them of over 0.2 eV (0.87 on average) were 58% off, and 86% had the right sign. So rev-vdW-DF2 missed our pass mark (0.2 eV and 25%, with differences under 50% off and 85% right in sign). RPBE met it. Trends between faces are barely tested. No measured case had a halogen, a precursor or a large ligand, or was on Mo or a silicide.", "In all 26 whole reactions that were checked against tabulated enthalpies (of metal halides, carbonyls and RuO₄), all four methods put the way from the gaseous precursor to the film too far uphill, by a mean 1.6 to 1.9 eV a molecule (47% to 57% of the mean size). Their spread doesn't show this error, and how it's shared among the steps is unknown.", "A random 162 steps were searched again on PET-MAD alone, about three times as hard and from another seed. In rev-vdW-DF2 its top was over 0.1 eV lower (about 14% of a typical barrier) in 24, and that much higher in 11. Only 10 of the lower ones were converged saddles that lead to the products, and those were at most 0.5 eV lower.", "As a test of the program alone, VASP made r²SCAN+rVV10 single points on the same structures for 1099 steps of smaller fragments without spin. Its barriers differed from our DFT code's by a mean 0.004 eV (0.6% of their mean size), and by at most 0.03."], "outcome": "The top is a saddle that was converged on DFT's forces, with a negative curvature along its mode. DFT relaxations from its two sides gave the structures before and after it. Those could stop at 0.05 eV/Å, so either may be a shelf and no true minimum. The saddle's mode hardly changes the reacting Ir–C distance, so it's mainly another motion, such as a turn, a slide or an approach to the slab.", "reaction_energy_eV": {"rev-vdW-DF2": 0.42, "r²SCAN+rVV10": 0.45, "optB88-vdW": 0.41, "RPBE": 0.49, "range": "0.08 eV, 18% of their mean size (0.04 eV without RPBE)", "signs": "agree"}, "in_rev-vdW-DF2": {"apart": {"Ir(CH2CHCH2)(CO)*": "Ir to 2 Al and 2 Ir; C to 1 Ir", "Ir(CO)*": "Ir to 2 Al and 2 Ir", "CH2CHCH2*": "C to 1 Ir (×3)"}, "along_the_path": {"before": {"eV_against_the_top_on_the_structures_mesh": -1.12, "parting_Ir1–C2_Å": 2.3, "bonded": "Ir to 2 Al and 2 Ir; C to 1 Ir (×3)"}, "top": {"eV_against_the_top_on_the_structures_mesh": 0.0, "parting_Ir1–C2_Å": 3.7, "bonded": "Ir to 2 Al and 2 Ir; C to 1 Al; C to 1 Ir (×2)"}, "after": {"eV_against_the_top_on_the_structures_mesh": -0.05, "parting_Ir1–C2_Å": 3.89, "bonded": "Ir to 2 Al and 2 Ir; C to 1 Ir (×3)"}}, "at_the_top": {"bonds_to_the_slab_Å": {"Ir1–Al(s)": [2.38, 2.4], "Ir1–Ir(s)": [2.73, 2.83], "C2–Al(s)": [2.44], "C5–Ir(s)": [2.17], "C7–Ir(s)": [2.23]}, "own_bonds_Å": {"C2–C5": 1.43, "C5–C7": 1.44, "Ir1–C10": 1.86, "C10–O11": 1.16}, "bader_charge_e": -1.33, "bader_charges_e": {"Ir1": -0.81, "C2": -0.29, "C5": -0.08, "C7": -0.18, "C10": 0.88, "O11": -1.13}, "work_function_eV": {"clean": 5.22, "with_it": 4.82}, "d_band_centre_of_the_bonded_atoms_when_clean_eV": -1.69, "largest_move_of_a_slab_atom_Å": 0.28, "wavenumbers_cm-1": "66i 43 59 91 117 119 131 132 199 346 409 446 450 499 503 651 803 836 926 950 962 994 1146 1190 1337 1405 1427 1948 2962 2963 3022 3052 3058", "structure_Å": "Ir1 0.00 0.00 1.61; C2 1.49 -3.36 2.03; H3 2.46 -3.81 2.27; H4 1.39 -2.31 2.30; C5 0.33 -4.21 2.11; H6 0.45 -5.26 2.39; C7 -0.97 -3.62 2.04; H8 -1.81 -4.26 2.32; H9 -1.09 -2.57 2.35; C10 -1.18 0.82 2.80; O11 -1.92 1.36 3.51; Al(s) -1.02 -1.32 -0.11; Al(s) 0.97 1.40 -0.06; Ir(s) -1.78 1.21 -0.22; Ir(s) 1.70 -1.18 -0.16; Al(s) 2.66 -3.65 -0.09; Ir(s) -0.08 -3.81 0.01"}}, "run_times": ["a search for a fragment's poses with the learned potential PET-MAD (75 atoms): 2,462 s on 16 vCPUs (AMD EPYC 9755).", "a search for a step's saddles with the learned potential PET-MAD (75 atoms): 2,398 s on 16 vCPUs (AMD EPYC 9755).", "rev-vdW-DF2 search for a saddle and its ends in our DFT code, with the learned potential PET-MAD choosing the steps, 2 runs (75 atoms): 686 to 1,475 s each on 16 vCPUs (AMD EPYC 9755, Intel Xeon Platinum 8375C).", "rev-vdW-DF2 relaxation of a slab in our DFT code (64 atoms): 18 s on 16 vCPUs (AMD EPYC).", "rev-vdW-DF2 single point on a slab in our DFT code, with a search for lower electronic states, 3 runs (64 to 75 atoms): 13 to 469 s each on 16 vCPUs (AMD EPYC, AMD EPYC 9755).", "r²SCAN+rVV10 single point on a slab in our DFT code, with a search for lower electronic states, 2 runs (64 to 75 atoms): 79 to 198 s each on 16 vCPUs (AMD EPYC, AMD EPYC 9755).", "optB88-vdW single point on a slab in our DFT code, with a search for lower electronic states, 2 runs (64 to 75 atoms): 30 to 77 s each on 16 vCPUs (AMD EPYC, AMD EPYC 9755).", "RPBE single point on a slab in our DFT code, with a search for lower electronic states, 2 runs (64 to 75 atoms): 19 to 52 s each on 16 vCPUs (AMD EPYC, AMD EPYC 9755).", "searches for saddles and their ends with a learned potential, and not DFT (75 atoms): 15 s on one shared H100.", "rev-vdW-DF2 force constants of an adsorbate by finite differences in our DFT code, 2 runs (75 atoms): 780 to 819 s each on 16 vCPUs (AMD EPYC 9755, Intel Xeon Platinum 8375C)."]}